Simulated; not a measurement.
{"formula": "NbOBr2", "space_group": "C2", "property": "vacancy", "of": {"defect": "Br vacancy", "site": ["Br", "4c", 0.1323, 0.0418, 0.0688], "charge": 0}, "method": {"name": "r²SCAN+rVV10 supercell, relaxed in a fixed cell", "program": "dft", "known_error": "In 25 pure metals the vacancy's energy was 0.3 eV from the measured one on average and up to 1.1 eV off, and five vacancies other than O's in compounds with a gap were 0.2 to 1.1 eV too low; no alloy or metallic compound was checked, and of magnetic compounds only two oxides, whose O vacancies were 0.3 and 0.9 eV too high."}, "notes": ["It is in a supercell of 64 atoms that repeats every 10.5 Å.", "In the compound the chemical potential of Br is at most its element's, and wherever it is lower, the vacancy costs less by as much.", "This functional tends to spread electrons that may really be localised, with a distortion and a deep level, and no starting structure was made to localise a single one.", "Only the neutral defect was calculated, though in a crystal with a gap a charged one may cost less.", "An element's sites are numbered in the order in which the structure lists them."], "caution": "Some of these results are doubtful; see the notes after them.", "structure": {"cell": {"a": 13.946, "b": 3.874, "c": 7.015, "beta": 105.41}, "sites": [["Nb", "4c", 0.0004, 0, 0.2858], ["O", "4c", 0.001, 0.5308, 0.2789], ["Br", "4c", 0.1323, 0.0418, 0.0688], ["Br", "4c", 0.1557, 0.0362, 0.584]], "relaxed_in": "r²SCAN+rVV10", "starting_structure": "a calculated one from the Materials Project"}, "values": {"formation_energy_with_its_atom_put_in_its_element_eV": 2.99, "the_same_with_no_atom_moved_eV": 3.49, "element_as": "solid Br₂ (space group Cmce)", "change_of_net_moment_muB": null}, "ground_state": {"method": "r²SCAN+rVV10", "program": "dft", "energy_above_hull_meV_per_atom": 0, "magnetic_order": "none"}, "notes_on_the_results": {"notes": ["Of the sites that DFT relaxed, the cheapest is Br1.", "Relaxing moves the nearest atoms: 2 Nb by 0.19 Å outwards.", "It has no moment in this cell, where both spins share an odd number of electrons equally, though a lone vacancy would have at least one unpaired. The crystal's gap in r²SCAN+rVV10 is 1.07 eV, and the vacancy leaves 1.0 electrons in the conduction band or near it. Electrons or holes crowd the band of so small a cell, and an estimate of that, 0.03 eV, has been taken off the energy. Even so, the vacancy's energy can lie 0.5 eV from a lone one's.", "A learned potential (PET-OMat) gave DFT its first guesses, and found no other low minimum by pushing the atoms around this vacancy. Also relaxed: Br2, 0.46 eV higher (its largest move is O's 0.22 Å and its highest filled level lies about 1.0 eV above the valence band).", "The remaining notes are on the crystal's structure and ground state.", "At its size, the gap in r²SCAN+rVV10 is typically 20 to 40% too narrow, by our tests, and can be under half the real one."]}, "run_times": {"this_property": ["The learned potential PET-OMat, relaxations of a supercell with a vacancy (63 atoms, 2 defect positions): 1.9 min on 16 vCPUs (AMD EPYC).", "r²SCAN+rVV10 relaxation in a fixed cell, 3 runs (9 k-points): from 41 s (63 atoms, 7 steps) to 54 s (63 atoms, 8 steps) on 16 vCPUs (AMD EPYC), summing to 2.4 min.", "r²SCAN+rVV10 single point, 7 runs (63 atoms): from 20 s (9 k-points) to 1.9 min (9 k-points, spin-polarised) on 16 vCPUs (AMD EPYC), summing to 6.8 min.", "r²SCAN+rVV10 single point, 2 runs (8 atoms): 12 s (72 k-points) and 13 s (96 k-points) on 4 vCPUs (AMD EPYC).", "Together these used 3.0 vCPU-hours.", "Its runs, timed or not, include those on the perfect crystal, but not any shared ones behind its element's energy."]}}